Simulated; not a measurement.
{"formula": "GaSnF5", "space_group": "C2/c", "property": "dielectric response", "method": {"name": "r²SCAN perturbation theory, at 0 K", "program": "dft", "known_error": "In our tests against measurements, in r²SCAN, electronic permittivities of main-group and closed-shell compounds were typically 4% too high (65 crystals)."}, "notes": ["The indices and the reflectance, at normal incidence, hold well below the gap and above the vibrations, and the polarisability is by Clausius and Mossotti's relation. A single permittivity is a mean over directions, and the single index and the reflectance follow from the mean electronic permittivity. The principal indices are listed lowest first, and the birefringence is their spread.", "Tensors have x along a and y in the plane of a and b, and a Born tensor is that of the atom at its site's listed position, with a row for each direction of the field. An element's sites are numbered in the structure's order.", "The listed frequencies are harmonic, at Γ and transverse, with each degenerate set given once, and a negative one is imaginary. Stability away from Γ wasn't calculated.", "The values leave out spin–orbit coupling.", "The remaining notes are on the crystal's structure and ground state.", "The gap of a halide in r²SCAN is typically 25 to 35% too narrow, by our tests."], "caution": "Some of these results are doubtful; see the notes after them.", "structure": {"cell": {"a": 7.309, "b": 7.459, "c": 7.27, "beta": 98.74}, "sites": [["Ga", "4a", 0, 0, 0], ["Sn", "4e", 0, 0.547, 0.25], ["F", "4e", 0, 0.0852, 0.25], ["F", "8f", 0.082, 0.2308, 0.5953], ["F", "8f", 0.2461, 0.0678, 0.0111]], "relaxed_in": "r²SCAN", "starting_structure": "a calculated one from the Alexandria database"}, "values": {"static_permittivity": null, "electronic_permittivity": 2.79, "ionic_permittivity": null, "refractive_index": 1.67, "principal_refractive_indices": [1.626, 1.654, 1.726], "birefringence": 0.1, "reflectance_below_the_gap": 0.063, "electronic_polarisability_Å3_per_formula_unit": 8.73, "static_permittivity_tensor": null, "electronic_permittivity_tensor": [[2.74, 0, 0.02], [0, 2.64, 0], [0.02, 0, 2.98]], "born_charges_e": [{"site": "Ga", "mean": 3.41, "tensor": [[3.5, 0.38, -0.09], [-0.24, 3.39, -0.19], [0.34, -0.12, 3.33]]}, {"site": "Sn", "mean": 2.98, "tensor": [[2.71, 0, 0.45], [0, 2.84, 0], [0.33, 0, 3.4]]}, {"site": "F1", "mean": -1.21, "tensor": [[-0.87, 0, 0.17], [0, -0.95, 0], [0.11, 0, -1.8]]}, {"site": "F2", "mean": -1.27, "tensor": [[-0.75, 0.33, 0.16], [0.13, -1.95, -0.56], [0.09, -0.76, -1.11]]}, {"site": "F3", "mean": -1.32, "tensor": [[-1.92, -0.05, -0.43], [0, -0.69, -0.03], [-0.48, 0.04, -1.35]]}], "infrared_active_frequencies_cm-1": [48, 110, 114, 127, 138, 173, 193, 193, 203, 215, 228, 266, 301, 312, 323, 360, 437, 473, 498, 500, 519], "permittivity_that_each_adds": null, "other_optical_frequencies_cm-1": [-71, 65, 95, 112, 139, 166, 179, 213, 238, 266, 286, 305, 327, 367, 368, 370, 539, 582], "highest_polar_longitudinal_frequency_cm-1": 595}, "ground_state": {"method": "r²SCAN", "program": "dft", "energy_above_hull_meV_per_atom": 20, "magnetic_order": "none"}, "notes_on_the_results": {"notes": ["The static permittivity is too unsure to count as a result. A vibration at Γ is imaginary, at 71i cm⁻¹, so in r²SCAN the crystal would distort, unless zero-point motion or heat holds it. The ions' response holds only at a minimum. Moving the atoms along the vibration at 71i cm⁻¹ would lower the space group to P-1. As calculated, the static permittivity would be 8.11 along b, and from 10.2 to 24.7 in the plane of a and c, with a mean of 14.4.", "The lowest optical vibration's kinetic energy is 98% F, and the highest one's 99% F.", "By site, the lowest vibration's kinetic energy is 63% F3 and 34% F1.", "The structure's symmetry forbids piezoelectricity.", "The remaining notes are on the crystal's structure and ground state.", "The crystal's relaxation moved far from the starting structure."]}, "run_times": {"this_property": ["r²SCAN DFPT Γ-point phonons, permittivity and Born charges with their ground state (14 atoms, 50 k-points, further k-points of its own for the field's response): 25 s on 16 vCPUs (AMD EPYC)."]}}